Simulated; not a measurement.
{"formula": "C7H7NO6Zn", "space_group": "C2/c", "property": "relaxed structure and formation energy", "method": {"name": "r²SCAN+rVV10", "program": "dft", "known_error": "On molecular and organic crystals with hydrogen in our tests, none with a Hubbard U, it put 14 formation energies 0.1 eV per atom below their measured enthalpies, and made volumes 5% too small, on average. Its competing phases and elements may have used one too. Put on one zero, their energies agreed within 0.13 meV per atom in nine of ten, but about one magnetic run in fifty ended in another state."}, "notes": ["The hull is built from a list of measured and predicted phases of these elements, in the same method. Most of those were relaxed by a learned potential and then loosely by DFT, which in a few left the potential's cell as it was.", "The formation energy leaves out zero-point energy, which matters with so much hydrogen.", "An organic compound can lie far above the hull and still keep, since its bonds change only over high barriers.", "The groups are judged by their atoms' distances, and leave out bonds to metals.", "A label such as H1 counts that element's sites, in the structure's order.", "The formation energy is relative to N₂ molecules, H₂ molecules, hcp Zn, graphite and O₂ molecules.", "Our list of phases has no other structure of this formula, so none was compared.", "The gap in r²SCAN+rVV10 is typically 20 to 30% too narrow, by our tests."], "values": {"formation_energy_eV_per_atom": -0.707, "energy_above_hull_meV_per_atom": 139, "cohesive_energy_eV_per_atom": 4.97, "band_gap_eV": 3.4, "gap_is_direct": false, "least_direct_gap_eV": 3.42, "density_g_per_cm3": 2.21, "volume_Å3_per_atom": 9.11, "magnetic_order": "none", "covalent_groups_of_non_metals_per_formula_unit": {"C7H3NO4": 1, "H2O": 2}, "dimensions_of_bonding": 2, "is_polar": false, "nearest_neighbours_Å": {"H–O": 0.98, "H–C": 1.08, "C–O": 1.25, "N–C": 1.34, "C–C": 1.39, "Zn–O": 2.03}, "neighbours": {"N": "2 C at 1.34 Å (118° apart) and 1 Zn at 2.20 Å", "H1 and H4": "1 C at 1.08 Å", "H2 and H3": "1 O at 0.98 to 0.99 Å, facing 1 O at 1.70 to 1.74 Å (O–H···O 176 to 177°)", "Zn": "6 O (2 at 2.03, 2 at 2.14 and 2 at 2.53 Å) and 1 N at 2.20 Å [distorted ZnO₆N pentagonal bipyramid]", "C1": "1 H at 1.08 Å and 2 C at 1.39 Å (C–C–C 119°)", "C2": "1 H at 1.08 Å, 1 N at 1.34 Å and 1 C at 1.39 Å (N–C–C 123°)", "C3": "3 C (2 at 1.39 and 1 at 1.49 Å)", "C4": "2 O at 1.25 and 1.27 Å (122° apart) and 1 C at 1.49 Å", "O1": "2 H at 0.98 and 0.99 Å (106° apart) and 1 Zn at 2.03 Å", "O2": "1 C at 1.27 Å and 1 Zn at 2.14 Å (C–O–Zn 100°)", "O3": "1 C at 1.25 Å and 1 Zn at 2.53 Å (C–O–Zn 82°)"}, "shortest_distances_of_other_pairs_Å": {"Zn–C": 2.67}, "lowest_mixture_of_other_formulas": [{"formula": "(NH4)4(CO3)(HCO3)2·H2O", "space_group": "Fmm2", "share_of_atoms": 0.42, "formation_energy_eV_per_atom": -0.915, "structure_is_from": "the Materials Project"}, {"formula": "C", "share_of_atoms": 0.25}, {"formula": "ZnCO3", "space_group": "R-3c", "share_of_atoms": 0.148, "formation_energy_eV_per_atom": -1.623, "structure_is_from": "the Materials Project"}, {"formula": "H2O", "space_group": "R-3", "share_of_atoms": 0.102, "formation_energy_eV_per_atom": -1.067, "structure_is_from": "the Materials Project"}, {"formula": "Zn7(CO3)2(OH)10", "space_group": "C2/c", "share_of_atoms": 0.08, "formation_energy_eV_per_atom": -1.403, "structure_is_from": "the Materials Project"}], "energy_above_that_mixture_meV_per_atom": 139}, "measured": ["Measured at an unlisted temperature: a = 10.009 Å, b = 11.907 Å, c = 7.328 Å and β = 105.05° (Li et al., Zeitschrift für Kristallographie - New Crystal Structures, 2018; COD 8106034). The relaxed volume is 4.9% smaller. In the measured cell, the relaxed fractional coordinates put every atom but H within 0.08 Å of its measured place, and every H within 0.21 Å. A measured place of H is often rough, above all where it was found with X-rays, which hardly see H and put it too near the atom that it is bonded to.", "Measured: volume 9.58 Å³/atom (296 K, diffraction)."], "structure": {"cell": {"a": 9.986, "b": 11.892, "c": 7.042, "beta": 106.44}, "sites": [["N", "4e", 0, 0.1577, 0.25], ["H", "4e", 0, 0.8327, 0.25], ["H", "8f", 0.0735, 0.4019, 0.6216], ["H", "8f", 0.1101, 0.2743, 0.6042], ["H", "8f", 0.1964, 0.1493, 0.2112], ["Zn", "4e", 0, 0.3428, 0.25], ["C", "4e", 0, 0.9238, 0.25], ["C", "8f", 0.1108, 0.0999, 0.2318], ["C", "8f", 0.1171, 0.017, 0.7371], ["C", "8f", 0.246, 0.0779, 0.7282], ["O", "8f", 0.0395, 0.3324, 0.548], ["O", "8f", 0.1424, 0.4773, 0.2527], ["O", "8f", 0.2413, 0.1823, 0.7034]], "relaxed_in": "r²SCAN+rVV10", "before_relaxation": {"source": "a measured one from the Crystallography Open Database", "space_group": "C2/c", "cell": {"a": 10.009, "b": 11.907, "c": 7.328, "beta": 105.05}, "sites": [["N", "4e", 0, 0.1598, 0.25], ["H", "4e", 0, 0.8488, 0.25], ["H", "8f", 0.0627, 0.3982, 0.5944], ["H", "8f", 0.0951, 0.2826, 0.5877], ["H", "8f", 0.1874, 0.1411, 0.2175], ["Zn", "4e", 0, 0.3451, 0.25], ["C", "4e", 0, 0.9269, 0.25], ["C", "8f", 0.1107, 0.1017, 0.2325], ["C", "8f", 0.1159, 0.0148, 0.7359], ["C", "8f", 0.2447, 0.0766, 0.7268], ["O", "8f", 0.0329, 0.334, 0.5397], ["O", "8f", 0.1426, 0.4765, 0.2497], ["O", "8f", 0.239, 0.1799, 0.6998]]}}, "notes_on_the_results": {"notes": ["DFT reaches this structure both by itself and after a learned potential has taken the relaxation's first steps. No distortion of lower symmetry was looked for, except any that an order of spins or orbitals brings, so the crystal may be unstable against one.", "The strongest bonds, judged by their lengths, form layers, and the shortest contact between those is H–O at 1.70 Å. Between atoms other than H it is O–O at 2.68 Å.", "No moments survive from a start with parallel spins.", "The band gap is indirect, from a point near k = (0.27, 0.79, −0.34) to a point near k = (0.57, 0.03, −0.47). At their nearest, the two edges' k-points lie 0.20 Å⁻¹ apart. The least direct gap lies at a point near k = (0.65, 0, −0.53). Here k is in the reciprocal axes of the conventional cell."]}, "run_times": {"relaxation_and_ground_state": ["The learned potential PET-MAD, first guess at the structure, which DFT may not use (44 atoms): 16 s on 4 vCPUs (AMD EPYC).", "r²SCAN+rVV10 single point, 2 runs (44 atoms, spin-polarised): 10 s (3×3×3 k-mesh) and 11 s (24 k-points) on 16 vCPUs (AMD EPYC).", "r²SCAN+rVV10 relaxation, 3 runs (44 atoms): from 16 s (18 k-points, 9 steps) to 21 s (3×3×3 k-mesh, 11 steps) on 16 vCPUs (AMD EPYC), summing to 53 s.", "r²SCAN+rVV10 single point with band energies, 3 runs (44 atoms, 24 k-points): from 13 s (bands at 60 k-points) to 15 s (bands at 69 k-points) on 16 vCPUs (AMD EPYC), summing to 42 s.", "Together these used 32 vCPU-minutes."]}}